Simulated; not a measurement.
{"formula": "SrTcO4F", "space_group": "C2/m", "property": "refractive index and optical absorption", "method": {"name": "r²SCAN by independent particles, moved to HSE06's gap, without excitons, local fields, phonons or spin–orbit coupling", "program": "dft", "known_error": "In our tests on 54 crystals with direct gaps over 1.2 eV, it missed the refractive index measured below the gap by 3% on average, while Abbe numbers were about a quarter too high, and absorption near the edge was often only half the measured."}, "notes": ["The onsets share the error of HSE06's gap. In our tests on 35 oxides of early transition metals to which it gave over 4 eV, HSE06's gap was always wider than the measured one, mostly an edge of absorption, by 1.0 eV on average.", "Coordinates of k are in the reciprocal axes of the conventional cell.", "The remaining notes are on the crystal's structure and ground state.", "The gap in r²SCAN is typically 20 to 30% too narrow, by our tests."], "structure": {"cell": {"a": 9.584, "b": 7.924, "c": 7.254, "beta": 104.13}, "sites": [["Sr", "4i", 0.1909, 0, 0.1281], ["Tc", "4i", 0.3503, 0, 0.7305], ["O", "4i", 0.2522, 0, 0.5008], ["O", "4i", 0.4711, 0, 0.2663], ["O", "8j", 0.1849, 0.3249, 0.1482], ["F", "4i", 0.0395, 0, 0.825]], "relaxed_in": "r²SCAN", "starting_structure": "a calculated one from the Alexandria database"}, "values": {"refractive_index_at_long_wavelengths": 1.77, "electronic_permittivity": 3.14, "refractive_index_at_589_nm": 1.82, "refractive_index_at_589_nm_by_polarisation": {"along b": 1.79, "at 3° from a": 1.82, "nearly perpendicular to the ab plane": 1.84}, "birefringence_at_long_wavelengths": 0.045, "birefringence_at_589_nm": 0.049, "abbe_number": 25, "onset_of_direct_absorption_at_1_per_μm_eV": 4.79, "onset_above_band_gap_eV": 0.14, "onset_of_direct_absorption_at_10_per_μm_eV": 5.01, "direct_absorption_at_589_nm_per_μm": 0, "efficiency_of_an_ideal_solar_cell_0.5_μm_thick_by_direct_absorption_percent": 0.0}, "ground_state": {"method": "r²SCAN", "program": "dft", "energy_above_hull_meV_per_atom": 80, "magnetic_order": "none"}, "notes_on_the_results": {"notes": ["Every transition is moved up by 1.30 eV, which makes the least direct gap 4.71 eV, as in HSE06. The band gap in HSE06 is 4.65 eV, and without phonons nothing is absorbed between the two.", "The transition across r²SCAN's least direct gap, at the zone-boundary point k = (0, 0, 0.5), is forbidden or nearly so: its Kane energy 2|p|²/m is under 0.01 eV. The first transition at that point whose mean Kane energy is 1 eV or more lies 0.67 eV higher.", "Some polarisation reaches 1 per μm at 4.77 eV, and at 4.91 eV all of them do, a spread of 0.14 eV. The first polarisation lies at 13° from a and the last at 49° from c, 68° apart.", "Up to 12 eV, the mean ε₂, smoothed by 0.1 eV, has peaks of 6.5 at 5.8 eV, 3.4 at 6.4 eV, 3.6 at 8.1 eV and 5.6 at 9.6 eV."]}, "run_times": {"this_property": ["HSE06 single point with band energies (14 atoms, 18 k-points, bands at 4 k-points): 7 s on 16 vCPUs (AMD EPYC).", "r²SCAN single point with independent-particle optics (14 atoms, 75 k-points, 129 bands, k·p interpolation between the k-points): 45 s on 4 vCPUs (AMD EPYC).", "r²SCAN single point with independent-particle optics (14 atoms, 75 k-points, 1 k-point for the optics, 46 empty bands): 19 s on 4 vCPUs (AMD EPYC).", "Together these used 6.1 vCPU-minutes."]}}